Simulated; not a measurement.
{"formula": "Mn2C", "space_group": "P-31m", "property": "magnetic moments under pressure", "method": {"name": "r²SCAN, from cells of slightly less and more volume with the shape and atoms relaxed, at 0 K", "program": "dft", "known_error": "In our tests of r²SCAN on three strongly magnetic metals, the net moment's fall with pressure was within 12% of the measured one in two of them, but three times too small in YFe₂, and in 29 crystals whose d ln m/d ln V was 1 or more, another meta-GGA found no magnetic order in half, and typically differed by a factor of two in the rest."}, "notes": ["r²SCAN can give V, Cr or Mn moments that are too large, or that the real metal lacks, and may then make it far too soft. In one test, on ten metals in which a third or more of the atoms were of those elements and had at least 1 μB, three bulk moduli were 24 to 43% below the measured ones, and the rest within 18%.", "The remaining notes are on the crystal's structure and ground state.", "r²SCAN can give a metal moments that are too large, or that the real one lacks, and can choose the wrong order."], "caution": "The crystal's structure or ground state is in some doubt; see the notes after the results.", "structure": {"cell": {"a": 4.908, "c": 4.482}, "sites": [["Mn", "6k", 0.3359, 0, 0.2495], ["C", "1a", 0, 0, 0], ["C", "2d", "1/3", "2/3", 0.5]], "relaxed_in": "r²SCAN", "starting_structure": "a calculated one from the Open Quantum Materials Database"}, "values": {"log_moment_slope_with_log_volume": 1.1, "hydrostatic_bulk_modulus_GPa": 167}, "ground_state": {"method": "r²SCAN", "program": "dft", "energy_above_hull_meV_per_atom": 37, "magnetic_order": "ferromagnetic"}, "notes_on_the_results": {"notes": ["With 2% less and more volume (steps of 0.02 in ln V), and the shape and atoms relaxed, in the same magnetic order, the pressure changes by +3.48 and −3.19 GPa, which is a bulk modulus of 167 GPa. Each 1% of volume changes a by 0.31% and c by 0.37%.", "The integral of the spin density's size, which is 2.02 μB per atom, changes by −2.24% when squeezed and by +2.16% when stretched, so d ln m/d ln V is 1.10. The net moment changes by −0.110 and +0.107 μB per formula unit.", "The remaining notes are on the crystal's structure and ground state.", "The crystal lies 37 meV per atom above another structure of this formula, one built by analogy with a form of Fe₂C, in space group Pnnm."]}, "run_times": {"this_property": ["r²SCAN relaxation in a fixed cell, 5 runs (9 atoms, 1,100 k-points, spin-polarised): from 12 s (1 step) to 34 s (4 steps) on 16 vCPUs (AMD EPYC), summing to 1.8 min."]}}